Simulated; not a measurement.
{"formula": "BaZrO3", "space_group": "I4/mcm", "property": "Bader charges", "method": {"name": "r²SCAN, with Bader's analysis of the density", "program": "our DFT code", "known_error": "In our tests on over 100 crystals, our DFT code's and VASP's mean charges of an element differed by 0.01 e in the median, and by about 0.3 e at most, in perchlorates, where our DFT code's match a calculation with all the electrons."}, "notes": ["A Bader charge is not an oxidation state: in a salt it's usually smaller, and in an alloy it also counts how the atoms share the space.", "Our own script averages the atoms' charges, and gives any maximum of the density on a bond between two like atoms of a non-metal or metalloid to those atoms.", "The remaining notes are on the crystal's structure and ground state.", "The gap in r²SCAN is typically 20 to 30% too narrow, by our tests."], "structure": {"cell": {"a": 5.945, "c": 8.412}, "sites": [["Ba", "4b", 0, 0.5, 0.25], ["Zr", "4c", 0, 0, 0], ["O", "4a", 0, 0, 0.25], ["O", "8h", 0.2428, 0.7428, 0]], "relaxed_in": "r²SCAN", "starting_structure": "a calculated one from the Materials Project"}, "values": {"mean_charges_e": {"Ba": 1.58, "Zr": 2.64, "O": -1.41}, "mean_basin_volumes_Å3": {"Ba": 22.6, "Zr": 9.9, "O": 14.0}}, "ground_state": {"method": "r²SCAN", "program": "our DFT code", "energy_above_hull_meV_per_atom": 0, "magnetic_order": "none"}, "run_times": {"this_property": ["Our DFT code, r²SCAN single point with Bader charges (10 atoms, 245 k-points): 6 s on 4 vCPUs (AMD EPYC)."]}}